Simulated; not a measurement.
{"formula": "NaLi2AcAs2", "space_group": "P-3m1", "property": "spin–orbit splittings at the band edges", "method": {"name": "r²SCAN with spin–orbit coupling", "program": "dft", "known_error": "In our tests on 11 semiconductors with no atom heavier than tellurium, r²SCAN's split-off energies were typically 5% under the measured ones (in Carrier and Wei, arXiv:cond-mat/0403409), while its gaps are usually too narrow, and its spin splittings have had only one test against measurement (Sakano et al., arXiv:1205.3005)."}, "notes": ["The bands, and so the gap, were made self-consistent with spin–orbit coupling, with no atom moved.", "The crystal has an inversion, which with time reversal keeps every level twofold, so no band's spins are split.", "The remaining notes are on the crystal's structure and ground state.", "The gap in r²SCAN is typically 20 to 30% too narrow, by our tests."], "values": {"r²SCAN_gap_without_the_coupling_eV": 1.13, "r²SCAN_gap_with_the_coupling_eV": 1.07, "valence_top_at": "Γ", "conduction_bottom_at": "L", "valence_split_off_energy_eV": 0.33, "valence_spin_splitting_meV": 0, "valence_spin_splitting_coefficient_α_eV_Å": 0, "conduction_spin_splitting_meV": 0, "conduction_spin_splitting_coefficient_α_eV_Å": 0}, "structure": {"cell": {"a": 4.514, "c": 7.414}, "sites": [["Na", "1a", 0, 0, 0], ["Li", "2d", "1/3", "2/3", 0.1451], ["Ac", "1b", 0, 0, 0.5], ["As", "2d", "1/3", "2/3", 0.7596]], "relaxed_in": "r²SCAN", "starting_structure": "a calculated one from the Alexandria database"}, "ground_state": {"method": "r²SCAN", "program": "dft", "energy_above_hull_meV_per_atom": 0, "magnetic_order": "none"}, "notes_on_the_results": {"notes": ["Without the coupling, the valence edge at Γ has three levels within 99 meV. With it, the second pair of levels there lies 69 meV lower than the first, and the third 372 meV lower. That fits one threefold level which the crystal field has split, with a split-off energy of 329 meV, though the levels' orbitals weren't examined.", "Without the coupling, the conduction edge isn't a threefold level that lies clear of the other bands, so it gets no split-off energy."]}, "run_times": {"this_property": ["r²SCAN+SOC single point with band energies (6 atoms, 75 k-points, with a search for the band edges over many further k-points): 34 s on 16 vCPUs (AMD EPYC)."]}}